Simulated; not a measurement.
{"formula": "RbAgMoBr6", "space_group": "C2/c", "property": "orbital make-up of the electronic states", "method": {"name": "r²SCAN+U+rVV10 (U = 2.7 eV on Mo), with Löwdin's projections of the states", "program": "our DFT code", "known_error": "In our tests on eleven compounds of Cr to Ni, VASP's U, which acts on other orbitals than our DFT code's, gave the d states 1 to 9 points more of the valence edge, in one made the lowest empty state another band's, and moved the d states' centre up by up to 0.4 eV and the anion's p down by up to 0.6 in the five where those were compared, while another choice of orbitals often changes a share by 10 to 60% of itself."}, "notes": ["Our DFT code projects the states on free atoms' orbitals, made orthogonal by Löwdin's method, and our own script averages over energy, so counts and shares are approximate.", "A shell's centre is the mean energy of the middle 80% of its filled states, over all its element's atoms, and its marks are the means around their 10% and 90% points. Its count includes its share of the bonds, so a formally empty shell has one too.", "Energies are from the valence-band top, and states are counted down to −12 eV, or −17 for Rb 4p, Mo 4d and Br 4p. A shell may have gaps between its marks, so its centre is a mean and needn't be a level. Weight in a distant band can pull a mark far out, and the centre too.", "The U lowers the filled states of the shell that it acts on and raises the empty ones, so these figures depend on its size.", "The shares of the highest filled and the lowest empty state are means over any states that are degenerate with them. Those within 0.3 eV can differ, since a flatter band nearby can outweigh that state.", "The rest of the states lies in shells that aren't named, such as most elements' outer s, or in no orbital, as between the atoms. Most metals' empty p shells aren't projected on, so their neighbours' counts and shares take in part of that weight.", "These states are calculated without spin–orbit coupling, which would split Br 4p and Rb 4p.", "The remaining notes are on the crystal's structure and ground state.", "r²SCAN+U+rVV10 can choose the wrong magnetic order, or give one to a crystal that really has none."], "caution": "The crystal's structure or ground state is in some doubt; see the notes after the results.", "values": {"filled_shells": {"Rb 4p": {"electrons_per_atom": 6.0, "centre_eV": -9.69, "lower_mark_eV": -9.8, "upper_mark_eV": -9.6}, "Ag 4d": {"electrons_per_atom": 9.6, "centre_eV": -3.17, "lower_mark_eV": -4.3, "upper_mark_eV": -1.3}, "Mo 4d": {"electrons_per_atom": 4.6, "centre_eV": -2.6, "lower_mark_eV": null, "upper_mark_eV": -0.4}, "Br 4p": {"electrons_per_atom": 5.4, "centre_eV": -1.93, "lower_mark_eV": -3.8, "upper_mark_eV": -0.4}}, "shares_within_0.3_eV_of_the_valence_band_top_percent": {"Br 4p": 75, "Ag 4d": 14, "Mo 4d": 10, "the rest": 1}, "shares_within_0.3_eV_of_the_conduction_band_bottom_percent": {"Br 4p": 67, "Ag 4d": 28, "Mo 4d": 4, "the rest": 2}, "shares_of_the_highest_filled_state_percent": {"Br 4p": 76, "Ag 4d": 14, "Mo 4d": 10, "the rest": 1}, "shares_of_the_lowest_empty_state_percent": {"Br 4p": 65, "Ag 4d": 29, "Mo 4d": 3, "the rest": 3}}, "structure": {"cell": {"a": 7.083, "b": 11.563, "c": 15.138, "beta": 92.18}, "sites": [["Rb", "4a", 0, 0, 0], ["Ag", "4e", 0, 0.3187, 0.25], ["Mo", "4e", 0, 0.6552, 0.25], ["Br", "8f", 0.1324, 0.4861, 0.3525], ["Br", "8f", 0.1586, 0.2003, 0.8599], ["Br", "8f", 0.1922, 0.1597, 0.3402]], "relaxed_in": "r²SCAN+U+rVV10 (U = 2.7 eV on Mo)", "starting_structure": "a calculated one from the Alexandria database"}, "ground_state": {"method": "r²SCAN+U+rVV10", "program": "our DFT code", "energy_above_hull_meV_per_atom": 73, "magnetic_order": "antiferromagnetic"}, "notes_on_the_results": {"notes": ["Part of Mo 4d lies far down, among the s bands, which pull its lower mark down to −5.4 eV, so that isn't given as a value.", "The highest energy at which Rb 4p holds most of the states is −9.62 eV, and the next band begins 4.95 eV above that.", "The remaining notes are on the crystal's structure and ground state.", "The crystal's relaxation began in space group P-31c with 18 atoms in the primitive cell, and didn't keep that symmetry.", "Against the structure on which the magnetic orders were first compared, the lowest one's relaxation strains the crystal by up to 3.9% and shifts atoms by up to 0.29 Å.", "The electrons with a U may settle in several states, and this is the lowest that a search found in this cell.", "The gap in r²SCAN+U+rVV10 may be too narrow, but a U on Mo or W can also open a gap in a crystal that is really a metal."]}, "run_times": {"this_property": ["Our DFT code, r²SCAN+U+rVV10 single point with density of states (36 atoms, 36 k-points, 160-point k-mesh for the density of states, spin-polarised): 2.5 min on 16 vCPUs (AMD EPYC)."]}}